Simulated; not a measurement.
{"formula": "MnCoPtZn", "space_group": "F-43m", "property": "magnetocrystalline anisotropy and orbital moments", "method": {"name": "r²SCAN with spin–orbit coupling, in the projected form, by second variation, summed by tetrahedra", "program": "dft", "known_error": "On 20 ferromagnetic metals in our tests, given their measured structures and orders, it had the measured easy direction for 16 and the anisotropy constant within a factor of two for 10, but another order can reverse its sign. r²SCAN has no unique form for spins that can tilt. On 60 random magnets with small cells, in the DFT code but with smearing, older PAW data and coarser k-meshes, the spin–orbit part in its multicollinear form, which we trust less, differed from the projected form's by a median of 21%, and had the other sign for 6. In the projected form, second variation came within 10% of self-consistent runs for 56 of the 58 of those that had both."}, "notes": ["With so heavy an element, second variation can be a third off a self-consistent result.", "The anisotropy is for 0 K, and includes the dipolar energy. We haven't tested the orbital moments against measurements.", "The remaining notes are on the crystal's structure and ground state.", "r²SCAN puts the magnetic metals Cr, Fe and Co too low in energy beside many of their compounds, so one that has been made can seem unstable, most of all where that element is among its competing phases.", "r²SCAN can give a metal moments that are too large, or that the real one lacks, and can choose the wrong order."], "caution": "The crystal's structure or ground state is in some doubt; see the notes after the results.", "structure": {"cell": {"a": 6.006}, "sites": [["Mn", "4a", 0, 0, 0], ["Co", "4c", 0.25, 0.25, 0.25], ["Pt", "4d", 0.75, 0.75, 0.75], ["Zn", "4b", 0.5, 0.5, 0.5]], "relaxed_in": "r²SCAN", "starting_structure": "a calculated one from the Open Quantum Materials Database"}, "values": {"anisotropy_constant_MJ_per_m3": 1.44, "anisotropy_energy_meV_per_magnetic_atom": 0.24, "easy_axis": "[1 −1 1]", "direction_is_clear_of_the_k_point_error": true, "orbital_moments_μB": {"spins along [1 −1 1]": {"Mn": 0.016, "Co": 0.042, "Pt": 0.019}, "spins along [110]": {"Mn": 0.025, "Co": 0.032, "Pt": 0.014}}}, "ground_state": {"method": "r²SCAN", "program": "dft", "energy_above_hull_meV_per_atom": 71, "magnetic_order": "antiferromagnetic"}, "notes_on_the_results": {"notes": ["In the calculated order, spins are opposed in 1/4 of the Co–Mn pairs at 2.60 Å. The real crystal's pattern can be another.", "Spin–orbit coupling is added to the collinear state by second variation. In r²SCAN the spin moments within atomic spheres are Mn ±3.80, Co ±1.70, Pt ±0.11 μB. The magnetic atoms are taken to be those of Mn and Co.", "The easy axis is [1 −1 1]. Spins at right angles to it, along [110], cost 0.243 meV per magnetic atom more, so K = 1.44 MJ/m³, to within about 0.07 from the k-points and how they are summed. The order has less symmetry than the crystal, and this is for the domain whose spins are reversed by the shortest step along [101] and kept by that along [011].", "In meV per magnetic atom, the energy along [110] less that along [1 −1 1] is made of +0.384 from spin–orbit coupling in second variation with smearing, −0.025 from removing the smearing and −0.116 from the dipolar fields between the atoms (without a sample's shape). Half the change in each element's spin–orbit energy is Mn −0.056, Co −0.025, Pt +0.418, Zn +0.009. That splits what two elements cause together equally between them, and would add up to the first part if second order were exact.", "Orbital moments are means over a site's atoms, projected on orthogonalised (Löwdin) atomic orbitals, in second variation, and positive where parallel to the atom's spin.", "The dipolar part is summed over the spin density of the run without spin–orbit coupling. It leaves out each atom's field on itself, taking an atom to be all the points that lie nearest to it. With touching spheres as the atoms, it would be −0.117 meV per magnetic atom, in place of −0.116.", "In its projected form, r²SCAN sees the spin density only along the direction that is being tested, so a tilt of the spins away from that direction has no exchange field.", "The finest k-mesh has 10,584 points. The directions' energies are summed on it by tetrahedra, which have no smearing but converge more slowly with the k-mesh. The density, the spin and orbital moments and the elements' shares have a Gaussian smearing of 0.1 eV. The PAW data and the cutoff, of 627 eV, are the defaults of the DFT code.", "The remaining notes are on the crystal's structure and ground state.", "In its magnetic order, a distortion strains the crystal by up to 0.4% and shifts atoms by up to 0.02 Å, which is averaged out in the structure that is given."]}, "run_times": {"this_property": ["r²SCAN single point (8 atoms, 392 k-points, spin-polarised): 40 s on 4 vCPUs (Intel Xeon).", "NumPy and SciPy, dipolar sum over the spin density: 5 s on 4 vCPUs (Intel Xeon).", "r²SCAN single point with force-theorem magnetic anisotropy, continued from the converged state, 3 runs (8 atoms, 392 k-points, spin-polarised): from 2.3 min to 22 min (10,584-point k-mesh for the non-self-consistent bands) on 4 vCPUs (Intel Xeon), summing to 34 min.", "Together these used 2.3 vCPU-hours."]}}